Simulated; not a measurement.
{"formula": "Sr2ZnBiSb", "space_group": "Cmc2_1", "property": "band gap", "method": {"name": "HSE06, without phonons or spin–orbit coupling, but for the values that name the coupling", "program": "dft", "known_error": "In our tests on 56 compounds of Tl, Pb or Bi, HSE06 without spin–orbit coupling missed the measured gap by 0.5 eV on average, and was usually too wide."}, "notes": ["The change that spin–orbit coupling makes to the gap is from HSE06 made self-consistent with it.", "The gap with the coupling is the one to compare with measurement.", "In our tests on 16 gaps under 4 eV, HSE06 with the coupling was 0.2 eV narrower than measured on average, and it can be 1 eV narrower in an ionic crystal.", "The remaining notes are on the crystal's structure and ground state.", "The ground state's two gaps alone don't show whether spin–orbit coupling has inverted the bands."], "caution": "Some of these results are doubtful; see the notes after them.", "structure": {"cell": {"a": 4.716, "b": 17.783, "c": 7.715}, "sites": [["Sr", "4a", 0, 0.0222, 0], ["Sr", "4a", 0, 0.2033, 0.3019], ["Zn", "4a", 0, 0.4126, 0.151], ["Bi", "4a", 0, 0.1661, 0.7372], ["Sb", "4a", 0, 0.4344, 0.7861]], "relaxed_in": "r²SCAN+rVV10", "starting_structure": "a calculated one from the Open Quantum Materials Database"}, "values": {"band_gap_eV": 0.7, "gap_type": "direct", "valence_top_at": "Γ", "conduction_bottom_at": "Γ", "least_direct_gap_eV": 0.7, "band_gap_with_spin_orbit_eV": 0.28, "least_direct_gap_with_spin_orbit_eV": 0.28}, "ground_state": {"method": "r²SCAN+rVV10", "program": "dft", "energy_above_hull_meV_per_atom": 21, "band_gap_eV": 0.5, "band_gap_with_spin_orbit_eV": 0.16, "magnetic_order": "none"}, "notes_on_the_results": {"notes": ["In so narrow a gap the coupling may have inverted the bands, which this calculation doesn't check."]}, "run_times": {"this_property": ["HSE06 single point with band energies, 2 runs (10 atoms): 30 s (45 k-points, bands at 3 k-points) and 34 s (48 k-points, bands at 1 k-point) on 16 vCPUs (AMD EPYC).", "HSE06+SOC single point with band energies, 5 runs (10 atoms, 45 k-points): from 2.7 min (bands at 1 k-point) to 5.5 min (bands at 9 k-points) on 32 vCPUs (AMD EPYC), summing to 24 min.", "Together these used 13 vCPU-hours."]}}